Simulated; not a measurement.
{"formula": "TlTi2(PO4)3", "space_group": "R-3c", "property": "relaxed structure and formation energy", "method": {"name": "r²SCAN", "program": "our DFT code", "known_error": "On oxides and halides in our tests, it missed measured formation enthalpies by 0.07 eV per atom and volumes by 1% on average. Its competing phases and elements may have used any of our builds. Put on one zero, their energies agreed within 0.13 meV per atom in nine of ten, but about one magnetic run in fifty ended in another state."}, "notes": ["A learned potential took the relaxation's first steps, and DFT finished it. No distortion of lower symmetry was looked for, except any that an order of spins or orbitals brings, so the crystal may be unstable against one.", "The values with spin–orbit coupling rest on a further run, with no atom moved. All the others leave it out. In our tests on six compounds, our DFT code and VASP differed by 0.01 eV per atom on average in the coupling's effect on the formation energy.", "The hull is built from a list of measured and predicted phases of these elements, in the same method. Most of those were relaxed by a learned potential and then loosely by DFT, which in a few left the potential's cell as it was.", "In our tests the cohesive energies of 22 transition metals missed by 0.4 eV per atom on average, and a compound carries its elements' errors in proportion.", "Without spin–orbit coupling, which lowers free atoms of Tl, Pb, Bi and Po, the cohesive energy is too high.", "A label such as O1 counts that element's sites, in the structure's order.", "Our list of phases has no other structure of this formula, so none was compared.", "In a wide-gap oxide of Ti, V, Nb, Ta, Mo or W, the gap in r²SCAN is typically 0 to 15% below the measured edge of absorption, by our tests."], "values": {"formation_energy_eV_per_atom": -2.659, "energy_above_hull_meV_per_atom": 0, "cohesive_energy_eV_per_atom": 5.75, "band_gap_eV": 3.04, "gap_is_direct": false, "least_direct_gap_eV": 3.11, "density_g_per_cm3": 4.09, "volume_Å3_per_atom": 13.2, "magnetic_order": "none", "formation_energy_with_spin_orbit_eV_per_atom": -2.648, "band_gap_with_spin_orbit_eV": 3.03, "least_direct_gap_with_spin_orbit_eV": 3.1, "dimensions_of_bonding": 3, "is_polar": false, "nearest_neighbours_Å": {"P–O": 1.53, "Ti–O": 1.94, "Tl–O": 2.86}, "neighbours": {"Tl": "12 O (6 at 2.86 and 6 at 3.40 Å) [6 more O at 4.03 Å]", "Ti": "6 O (3 at 1.94 and 3 at 1.95 Å) [TiO₆ octahedron, angles 87 to 97°]", "P": "4 O at 1.53 Å", "O1": "1 P at 1.53 Å, 1 Ti at 1.95 Å (P–O–Ti 159°) and 1 Tl at 2.86 Å", "O2": "1 P at 1.53 Å, 1 Ti at 1.94 Å (P–O–Ti 144°) and 1 Tl at 3.40 Å"}, "shortest_distances_of_other_pairs_Å": {"Tl–Ti": 3.57, "Tl–P": 3.61}, "lowest_mixture_of_other_formulas": [{"formula": "Tl3Ti3O(PO4)3(P2O7)", "space_group": "Pca2_1", "share_of_atoms": 0.574, "formation_energy_eV_per_atom": -2.535, "structure_is_from": "the Materials Project"}, {"formula": "Ti2O(PO4)2", "space_group": "C2/m", "share_of_atoms": 0.241, "formation_energy_eV_per_atom": -2.845, "structure_is_by_analogy": true}, {"formula": "TiP2O7", "space_group": "P2_1/c", "share_of_atoms": 0.185, "formation_energy_eV_per_atom": -2.691, "structure_is_by_analogy": true}], "energy_above_that_mixture_meV_per_atom": -21}, "structure": {"cell": {"a": 8.349, "c": 23.611}, "sites": [["Tl", "6b", 0, 0, 0], ["Ti", "12c", 0, 0, 0.1512], ["P", "18e", 0.2801, 0, 0.25], ["O", "36f", 0.0311, 0.2004, 0.8984], ["O", "36f", 0.0635, 0.2113, 0.1993]], "relaxed_in": "r²SCAN", "before_relaxation": {"source": "a calculated one from the Materials Cloud three-dimensional crystals database, as copied in the data set Massive Atomic Diversity", "space_group": "R-3c", "cell": {"a": 8.386, "c": 23.527}, "sites": [["Tl", "6b", 0, 0, 0], ["Ti", "12c", 0, 0, 0.1506], ["P", "18e", 0.2801, 0, 0.25], ["O", "36f", 0.0313, 0.1992, 0.8991], ["O", "36f", 0.0608, 0.2098, 0.1984]]}}, "notes_on_the_results": {"notes": ["Through its 12 O, Tl shares faces with 2 Ti, edges with 6 P, and corners with 6 Ti. Through its 6 O, Ti shares a face with 1 Tl, and corners with 3 Tl and 6 P. Through its 4 O, P shares edges with 2 Tl, and corners with 4 Ti.", "The formation energy is relative to hcp Tl, ω-Ti (lower in r²SCAN than its usual form), black P (measured enthalpies usually start from red P or else from white P, which lies higher) and O₂ molecules.", "The relaxed crystal is itself among the listed phases, one built by analogy with a form of KTi₂P₃O₁₂.", "No moments survive from a start with parallel spins.", "The band gap is indirect, from Γ to a point near k = (0.24, 0.02, 0.61). At their nearest, the two edges' k-points lie 0.27 Å⁻¹ apart. The least direct gap lies at a point near k = (0.12, 0, 0.25). Here k is in the reciprocal axes of the conventional cell."]}, "run_times": {"relaxation_and_ground_state": ["The learned potential PET-MAD, first guess at the structure, which DFT may not use (36 atoms): 12 s on 4 vCPUs (AMD EPYC).", "Our DFT code, r²SCAN single point, 2 runs (36 atoms): 14 s (16 k-points) and 26 s (25 k-points, spin-polarised) on 4 vCPUs (AMD EPYC).", "Our DFT code, r²SCAN relaxation, 2 runs (36 atoms): 10 s (108 k-points, 2 steps) and 12 s (25 k-points, 7 steps) on 16 vCPUs (AMD EPYC).", "Our DFT code, r²SCAN single point with band energies, 3 runs (36 atoms, 25 k-points): from 11 s (bands at 26 k-points) to 19 s (bands at 36 k-points) on 16 vCPUs (AMD EPYC), summing to 46 s.", "Our DFT code, r²SCAN+SOC single point with band energies (36 atoms, 16 k-points, bands at 10 k-points): 17 s on 16 vCPUs (AMD EPYC).", "Together these used 26 vCPU-minutes."]}}